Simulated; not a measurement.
{"formula": "LaZnGa", "space_group": "P6_3/mmc", "property": "phonon-limited electrical resistivity", "method": {"name": "An attempt at harmonic phonons and their coupling to the electrons by linear response in r²SCAN, without spin–orbit coupling", "program": "dft", "known_error": "In our tests, several metals that have been made had an imaginary phonon in PBEsol, and of the 48 that didn't, three had one in r²SCAN."}, "notes": ["The remaining notes are on the crystal's structure and ground state.", "A real form can lie above another if it is made at high pressure or temperature. DFT can also misrank two forms, as r²SCAN puts rutile above anatase, and hcp Co above bcc."], "caution": "The crystal's structure or ground state is in some doubt; see the notes after the results.", "structure": {"cell": {"a": 4.493, "c": 8.049}, "sites": [["La", "2a", 0, 0, 0], ["Zn", "2c", "1/3", "2/3", 0.25], ["Ga", "2d", "1/3", "2/3", 0.75]], "relaxed_in": "r²SCAN", "starting_structure": "a calculated one from the Materials Project"}, "values": {"resistivity_300K_microohm_cm": null}, "ground_state": {"method": "r²SCAN", "program": "dft", "energy_above_hull_meV_per_atom": 24, "magnetic_order": "none"}, "notes_on_the_results": {"notes": ["No value is given. In r²SCAN it has an imaginary harmonic phonon, of 12.4i meV at Γ. The crystal may distort, or be held by its atoms' own motion, or the functional may be wrong. In that phonon, Ga has 55% of the atoms' mean square displacement and Zn 45%. That displacement is 100% along c. Of the mean square motion between Ga and its nearest neighbours (Zn), nearly all is across the bonds.", "The remaining notes are on the crystal's structure and ground state.", "The crystal lies 24 meV per atom above another structure of this formula, one built by analogy with a form of ErZnGa, in space group P6_3mc."]}, "run_times": {"this_property": ["r²SCAN single point, 2 runs (6 atoms): 5 s (75 k-points) and 10 s (726 k-points) on 4 vCPUs (AMD EPYC).", "r²SCAN relaxation (6 atoms, 405 k-points, 2 steps): 10 s on 4 vCPUs (AMD EPYC).", "r²SCAN DFPT electron–phonon coupling with its ground state, Boltzmann resistivity and Eliashberg equations, stopped early after an imaginary phonon (6 atoms, 144 k-points, 18-point q-mesh): 77 s on 16 vCPUs (AMD EPYC).", "Together these used 22 vCPU-minutes."]}}